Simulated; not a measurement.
{"formula": "GeO", "space_group": "Pbcm", "property": "electric field gradients and quadrupole couplings", "method": {"name": "r²SCAN+rVV10", "program": "dft", "known_error": "In our tests on 74 crystals, 83 quadrupole couplings of various elements lay typically 10% from the measured ones, and within 25% four times in five, though small ones can be far off."}, "notes": ["The gradients are for atoms at rest. Vzz is the tensor's principal value of largest size. A coupling is the size of eQVzz/h, for the isotope's tabulated quadrupole moment Q (Stone, IAEA, INDC(NDS)-0833, 2021).", "The remaining notes are on the crystal's structure and ground state.", "The gap in r²SCAN+rVV10 is typically 20 to 30% too narrow, by our tests."], "caution": "The crystal's structure or ground state is in some doubt; see the notes after the results.", "structure": {"cell": {"a": 5.424, "b": 5.008, "c": 4.371}, "sites": [["Ge", "4d", 0.2164, 0.0269, 0.25], ["O", "4d", 0.1161, 0.3957, 0.25]], "relaxed_in": "r²SCAN+rVV10", "starting_structure": "a guess, made by putting other elements into another crystal's structure, and relaxing or resizing it with learned potentials"}, "values": {"sites": {"Ge": {"Vzz_1e21_V_per_m2": -19.8, "asymmetry": 0.67, "isotope": "73Ge", "quadrupole_coupling_size_MHz": 93.9, "highest_NQR_line_MHz": 15.1}, "O": {"Vzz_1e21_V_per_m2": 5.81, "asymmetry": 0.28, "Vzz_axis": "at 24° to its shortest bond (to Ge)", "isotope": "17O", "quadrupole_coupling_size_MHz": 3.6, "highest_NQR_line_MHz": 1.06}}}, "ground_state": {"method": "r²SCAN+rVV10", "program": "dft", "energy_above_hull_meV_per_atom": 278, "magnetic_order": "none"}, "notes_on_the_results": {"notes": ["By Löwdin's projections, O's p orbital along the axis of Vzz holds 1.54 electrons, and the two across it 1.70 each on average. These counts move charge from anions to cations, so they compare only between sites with like neighbours, and to about 0.03 electron. In our tests an imbalance of under 0.2 electron followed the gradient poorly.", "The remaining notes are on the crystal's structure and ground state.", "Another structure of this formula, one built by analogy with a form of PbO, in space group Pca2_1, lies 108 meV per atom below the crystal."]}, "run_times": {"this_property": ["r²SCAN+rVV10 single point with electric field gradients (8 atoms, 300 k-points): 8 s on 4 vCPUs (AMD EPYC).", "r²SCAN+rVV10 single point (8 atoms, 300 k-points): 12 s on 4 vCPUs (AMD EPYC).", "Together these used 80 vCPU-seconds."]}}